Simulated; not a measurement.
{"formula": "Gd(SO4)(OH)", "space_group": "P2_1/c", "property": "band gap and magnetic moments under pressure", "method": {"name": "r²SCAN, from cells of slightly less and more volume with the shape and atoms relaxed, at 0 K", "program": "dft", "known_error": "In our tests of r²SCAN on nine mostly stiff crystals without moments, the gap's dE/d ln V was on average 1.0 eV from the measured one and its dE/dP 7 meV per GPa, though a soft crystal's error per GPa can be many times that, and those tests say nothing of a magnet's slopes."}, "notes": ["The remaining notes are on the crystal's structure and ground state.", "The gap in r²SCAN is typically 20 to 30% too narrow, by our tests.", "r²SCAN can choose the wrong magnetic order, or give one to a crystal that really has none."], "caution": "The crystal's structure or ground state is in some doubt; see the notes after the results.", "values": {"gap_slope_with_pressure_meV_per_GPa": null, "gap_slope_with_log_volume_eV": null, "least_direct_gap_slope_with_log_volume_eV": null, "log_moment_slope_with_log_volume": null, "hydrostatic_bulk_modulus_GPa": null}, "structure": {"cell": {"a": 4.413, "b": 12.254, "c": 6.953, "beta": 111.02}, "sites": [["Gd", "4e", 0.1639, 0.0618, 0.3014], ["H", "4e", 0.2128, 0.6541, -0.0206], ["S", "4e", 0.4119, 0.1475, 0.8917], ["O", "4e", 0.1982, 0.0687, 0.9511], ["O", "4e", 0.2353, 0.2503, 0.8268], ["O", "4e", 0.235, 0.5826, 0.0432], ["O", "4e", 0.2917, 0.6661, 0.431], ["O", "4e", 0.4808, 0.0991, 0.7176]], "relaxed_in": "r²SCAN", "starting_structure": "a measured one from the Crystallography Open Database"}, "ground_state": {"method": "r²SCAN", "program": "dft", "energy_above_hull_meV_per_atom": 0, "band_gap_eV": 4.71, "magnetic_order": "antiferromagnetic", "kind_of_order_is_decided_in_this_method": false}, "notes_on_the_results": {"notes": ["Under pressure the cell's shape doesn't follow smoothly, so the numbers that follow may be far off, and don't count as results. With 2% less and more volume (steps of 0.02 in ln V), and the shape and atoms relaxed, in the same magnetic order, the pressure changes by +1.94 and −1.65 GPa, which is a bulk modulus of 89.8 GPa. Each 1% of volume changes a by 0.18%, b by 0.23% and c by 0.53%, and the angles too. The r²SCAN gap changes by +108 meV when squeezed and by −110 meV when stretched, so dE/d ln V is −5.43 eV and dE/dP is 60.5 meV per GPa. The least direct gap changes by +107 meV when squeezed and by −109 meV when stretched, so its dE/d ln V is −5.39 eV and its dE/dP is 60.1 meV per GPa. The integral of the spin density's size, which is 0.88 μB per atom, changes by −0.01% when squeezed and by +0.01% when stretched, so d ln m/d ln V is 0.00.", "The remaining notes are on the crystal's structure and ground state.", "The magnetic order is undecided, since the lowest states are too close to rank with confidence."]}, "run_times": {"this_property": ["r²SCAN relaxation in a fixed cell, 9 runs (32 atoms, 108 k-points, spin-polarised): from 78 s (3 steps) to 3.1 min (6 steps) on 16 vCPUs (AMD EPYC), summing to 19 min.", "r²SCAN single point with band energies, 3 runs (32 atoms, 108 k-points, spin-polarised): from 55 s to 60 s (both of those: bands at 44 k-points) on 16 vCPUs (AMD EPYC), summing to 2.9 min.", "Together these used 5.9 vCPU-hours."]}}